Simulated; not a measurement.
{"fragment": "Al(Me-amd)Cl2", "formula": "AlC4H9N2Cl2", "abbreviations": {"Me-amd": "N,N'-dimethylacetamidinate, C4H9N2"}, "face": "Al₃Sc(111)", "about": "Part of a network of reactions for the thermal atomic layer deposition of Al3Sc on itself. The slab was cut from the crystal at rev-vdW-DF2's lattice (a = 4.094 Å), and is 7.3 Å thick, with its lowest 50% of atoms held and Al and Sc outermost. In rev-vdW-DF2 it had the lowest surface energy of 9 endings of 5 low-index faces that aren't polar, each in its smallest cell, at chemical potentials midway between those of the film's equilibria with its two neighbouring solids. In rev-vdW-DF2's tests of this slab with Cl, CO and an adatom, a finer k-mesh than the energies' moved an energy of adsorption by up to 0.03 eV (2.3%), a wider cell (where the site was the same) by 0.04 eV (2.8%), and more held layers by 0.11 eV (7.6%), where the percentages are of those energies' mean size.", "method": "Plane-wave PAW DFT. rev-vdW-DF2 made the structures and vibrations, from starts that learned potentials proposed, and r²SCAN+rVV10, optB88-vdW and RPBE are single points on those structures. optB88-vdW is close kin to rev-vdW-DF2, so their agreement shows little, and RPBE has no dispersion, so it binds large fragments too weakly. A star marks what is adsorbed. Each fragment is alone in its cell on a clean face, where a film that grows is crowded and rough. Energies are electronic, with no zero-point energy unless they say so. The slab is Al48Sc16, with its lowest 32 atoms held, in a cell of 1.16 nm² by 25 Å, with a dipole correction. Its k-mesh is 2×2 shifted for structures and 3×3 shifted for energies, which are extrapolated from a Gaussian smearing of 0.2 eV. Each energy had a search for lower electronic states. rev-vdW-DF2's also tested for a magnet, and the other methods have spin only where it found one. Free molecules and solids were relaxed in rev-vdW-DF2 too, in cells and meshes of their own, and each method has one cutoff for them and the slab. Atoms count as bonded within 1.22 times the sum of their covalent radii plus 0.1 Å, and hollows of different stacking aren't told apart. Wavenumbers are with the slab held still, so by the reduced mass the stretch of a bond to one of its atoms is too low, by up to about half where that atom is much the lighter.", "search": "The learned potential PET-MAD relaxed 112 starts, which were made by docking it at random sites. It then tried 96 changes to the lowest. Another learned potential relaxed 144 more starts. DFT relaxed 5 of the proposed structures.", "known_errors": ["Against 9 binding energies of H, O and small molecules on Ru, Rh and Ir, derived from measurements, the mean absolute error was 0.33 eV (29% of the mean size) in rev-vdW-DF2, 0.49 (43%) in r²SCAN+rVV10, 0.33 (29%) in optB88-vdW and 0.29 (25%) in RPBE. In rev-vdW-DF2, all of them were too strong. RPBE's error is mostly that of NH₃ and two alkanes, which it binds too weakly or not at all. In rev-vdW-DF2, 7 differences between them of over 0.2 eV (0.61 on average) were 25% off, and 100% had the right sign. So rev-vdW-DF2 missed our pass mark (0.2 eV and 25%, with differences under 50% off and 85% right in sign). Trends between faces are barely tested. No measured case had a halogen, a precursor or a large ligand, or was on Mo or a compound.", "In all 26 whole reactions that were checked against tabulated enthalpies (of metal halides, carbonyls and RuO₄), all four methods put the way from the gaseous precursor to the film too far uphill, by a mean 1.6 to 1.9 eV a molecule (47% to 57% of the mean size). Their spread doesn't show this error, and how it's shared among the steps is unknown.", "A random 75 early fragments were searched again, about three times as hard and from another seed. In rev-vdW-DF2 that found a state over 0.1 eV lower (3% of a mean formation energy) in 6 of them, by at most 0.8 eV. The larger ones among them had had about 50 to 65 starts on PET-MAD, where later ones have 112."], "first_starts_that_became_something_else_on_PET-MAD": {"Al(Me-amd)Cl* + Cl*": 51}, "adsorption_energy_eV": {"reaction": "Al(Me-amd)Cl2(g) → Al(Me-amd)Cl2*", "rev-vdW-DF2": -1.46, "r²SCAN+rVV10": -1.46, "optB88-vdW": -1.58, "RPBE": 0.05, "range": "1.63 eV, 143% of their mean size (0.12 eV without RPBE)", "signs": "differ, but only by RPBE's"}, "formation_energy_eV": {"reaction": "Al(solid) + 4 CH4(g) + 2 NH3(g) + 2 HCl(g) → Al(Me-amd)Cl2* + 7.5 H2(g)", "rev-vdW-DF2": -0.51, "r²SCAN+rVV10": -0.07, "optB88-vdW": -0.98, "RPBE": 2.06, "range": "3.04 eV, 336% of their mean size (0.91 eV without RPBE)", "signs": "differ, but only by RPBE's"}, "desorption": {"about": "Whole, by detailed balance with an ideal gas, assuming that every collision sticks with no barrier, on 15 sites a nm². It may react sooner. The adsorbate's atoms vibrate harmonically on a rigid slab, with imaginary modes and those under 50 cm⁻¹ raised to that, which understates the entropy of what is loosely bound.", "°C": [200, 300, 400], "rev-vdW-DF2_zero_point_change_on_adsorbing_eV": 0.01, "free_energy_of_adsorption_at_10_Pa_eV": {"rev-vdW-DF2": [0.01, 0.31, 0.61], "r²SCAN+rVV10": [0.01, 0.31, 0.61], "optB88-vdW": [-0.1, 0.19, 0.49]}, "log10_rate_constant_per_s": {"rev-vdW-DF2": [3.9, 6.5, 8.2], "r²SCAN+rVV10": [3.9, 6.5, 8.2], "optB88-vdW": [2.7, 5.4, 7.4], "range": [1.2, 1.1, 0.8]}, "unbound_at_this_structure_or_too_weakly_bound_for_a_rate_in": ["RPBE"]}, "in_rev-vdW-DF2": {"bonded": "Al to 1 Al and 1 Sc; N to 1 Sc; Cl to 1 Sc", "bonds_to_the_slab_Å": {"Al1–Al(s)": [2.55], "Al1–Sc(s)": [3.38], "N12–Sc(s)": [2.21], "Cl17–Sc(s)": [2.63]}, "own_bonds_Å": {"Al1–N6": 1.91, "C2–N6": 1.46, "N6–C7": 1.34, "C7–C8": 1.5, "C7–N12": 1.34, "N12–C13": 1.48, "Al1–Cl17": 2.29, "Al1–Cl18": 2.15}, "bader_charge_e": "not given, as its basins were doubtful", "work_function_eV": {"clean": 4.43, "with_it": 4.02}, "d_band_centre_of_the_bonded_atoms_when_clean_eV": 1.95, "largest_move_of_a_slab_atom_Å": 0.45, "wavenumbers_cm-1": "35 41 46 58 73 85 91 108 119 129 152 160 176 181 211 253 288 319 337 384 414 467 519 549 640 817 952 996 1013 1070 1085 1104 1120 1151 1339 1358 1383 1403 1418 1429 1433 1437 1448 1456 1492 2893 2915 2951 2956 2967 2973 3001 3037 3074", "poses_and_their_eV_above_it_on_the_structures_mesh": [["Al to 1 Al and 1 Sc; N to 1 Sc; Cl to 1 Sc", 0.0], ["Al to 2 Al and 1 Sc; N to 1 Al; Cl to 1 Sc", 0.12], ["Al to 2 Al and 1 Sc; N to 1 Al; C to 1 Al and 1 Sc; C to 1 Sc; N to 1 Al and 1 Sc; Cl to 1 Sc", 0.16], ["Al to 3 Al; N to 1 Al (×2); C to 1 Al and 1 Sc; C to 1 Sc; H to 1 Sc; Cl to 1 Sc (×2)", 0.5]], "structure_Å": "Al1 0.00 0.00 2.25; C2 -2.41 -1.15 3.59; H3 -2.42 -1.10 4.69; H4 -3.44 -1.27 3.22; H5 -1.85 -2.05 3.30; N6 -1.76 0.02 2.99; C7 -2.32 1.23 3.14; C8 -3.46 1.39 4.10; H9 -3.88 2.40 4.08; H10 -3.15 1.16 5.14; H11 -4.26 0.69 3.84; N12 -1.83 2.26 2.43; C13 -1.94 3.59 3.07; H14 -1.59 3.55 4.12; H15 -2.96 4.01 3.04; H16 -1.28 4.29 2.54; Cl17 0.82 -2.10 2.66; Cl18 1.28 1.26 3.43; Sc(s) 1.14 -2.31 0.06; Al(s) -0.24 0.19 -0.28; Sc(s) -1.71 2.60 0.25"}, "doubts": ["Some of these results are doubtful; see the notes after them."], "notes_on_the_results": {"doubts": ["It has a pose 0.14 eV lower in rev-vdW-DF2 that counts as broken, though its Al–Cl distance is only 3.10 Å, so its energy depends on where a bond is taken to end.", "In DFT 1 of its 5 starts didn't stay whole, and the lowest of those became Al(Me-amd)Cl* + Cl*, so this minimum may be a high and short-lived one, whose energy is no guide to how strongly the face binds it."]}, "run_times": ["a search for a fragment's poses with the learned potential PET-MAD (82 atoms): 1,018 s on 16 vCPUs (AMD EPYC).", "relaxations with a learned potential, and not DFT (82 atoms): 19 s on one shared H100.", "rev-vdW-DF2 relaxation of a slab, 6 runs (64 to 82 atoms): 17 to 295 s each on 16 vCPUs (AMD EPYC).", "rev-vdW-DF2 single point on a slab, with a search for lower electronic states, 3 runs (64 to 82 atoms): 14 to 166 s each on 16 vCPUs (AMD EPYC).", "r²SCAN+rVV10 single point on a slab, with a search for lower electronic states, 2 runs (64 to 82 atoms): 59 to 91 s each on 16 vCPUs (AMD EPYC).", "optB88-vdW single point on a slab, with a search for lower electronic states, 2 runs (64 to 82 atoms): 23 to 55 s each on 16 vCPUs (AMD EPYC).", "RPBE single point on a slab, with a search for lower electronic states, 2 runs (64 to 82 atoms): 12 to 29 s each on 16 vCPUs (AMD EPYC).", "rev-vdW-DF2 force constants of an adsorbate by finite differences in the DFT code, 3 runs (82 atoms): 416 to 676 s each on 16 vCPUs (AMD EPYC)."]}